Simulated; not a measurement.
{"formula": "RhIrPd", "space_group": "P-3m1", "property": "electric field gradients and quadrupole couplings", "method": {"name": "r²SCAN", "program": "our DFT code", "known_error": "These runs use's own PAW data, which differ from the ground state's."}, "notes": ["The gradients are for atoms at rest. Vzz is the tensor's principal value of largest size. A coupling is the size of eQVzz/h, for the isotope's tabulated quadrupole moment Q (Stone, IAEA, INDC(NDS)-0833, 2021).", "Spin–orbit coupling is left out, which can move the gradients at and beside Ir. In our tests it moved some heavy elements' by next to nothing, and Bi's in Bi₂Se₃ by over half."], "caution": "Some of these results are doubtful; see the notes after them.", "structure": {"cell": {"a": 2.719, "c": 13.355}, "sites": [["Rh", "2c", 0, 0, 0.2448], ["Ir", "2d", "1/3", "2/3", 0.0823], ["Pd", "2d", "1/3", "2/3", 0.5864]], "relaxed_in": "r²SCAN", "starting_structure": "a calculated one from the Alexandria database"}, "values": {"sites": {"Rh": {"Vzz_1e21_V_per_m2": -0.05, "asymmetry": 0.0}, "Ir": {"Vzz_1e21_V_per_m2": 1.45, "asymmetry": 0.0, "Vzz_axis": "along c", "isotope": "191Ir", "quadrupole_coupling_size_MHz": 28.7, "highest_NQR_line_MHz": 14.3}, "Pd": {"Vzz_1e21_V_per_m2": 1.64, "asymmetry": 0.0, "isotope": "105Pd", "quadrupole_coupling_size_MHz": 26.1, "highest_NQR_line_MHz": 7.84}}}, "ground_state": {"method": "r²SCAN", "program": "our DFT code", "energy_above_hull_meV_per_atom": 29, "magnetic_order": "none"}, "notes_on_the_results": {"notes": ["At Ir, a coarser mesh of k-points changes the gradient by 24%.", "By Löwdin's projections in our DFT code, Ir's d orbitals hold 7.82 electrons, and dxy + dx²−y² − (dxz + dyz)/2 − dz² is +0.02, with z along the axis of Vzz. These counts move charge from anions to cations, so they compare only between sites with like neighbours, and to about 0.03 electron. A positive imbalance makes Vzz more positive, but uneven p orbitals, which aren't counted, often outweigh it.", "The gradient at Pd is what is left of large parts that cancel. In our repeats of gradients over 0.3 × 10²¹ V/m² that passed our other checks, our DFT code's and VASP's sizes differed by over a quarter at 3 of 36 sites of Pd.", "The gradient at Ir is less sure than the known error says.", "At Rh and Pd, a coarser mesh of k-points may change the gradient by up to a quarter, or by 0.04 × 10²¹ V/m² where it is small."]}, "run_times": {"this_property": ["Our DFT code, r²SCAN single point with electric field gradients (6 atoms, 4,500 k-points): 26 s on 4 vCPUs (AMD EPYC).", "Our DFT code, r²SCAN single point with electric field gradients on a coarser k-mesh as a check (6 atoms, 2,304 k-points): 32 s on 4 vCPUs (Intel Xeon).", "Our DFT code, r²SCAN single point (6 atoms, 972 k-points): 16 s on 4 vCPUs (AMD EPYC).", "Together these used 4.9 vCPU-minutes."]}}